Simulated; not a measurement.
{"series": "one dangling bond's passivants (at H122, a dangling bond on Ga, backed by two As and one O) in a stack of Al₂O₃ on cation-terminated In₀.₅Ga₀.₅As(001), by the passivant", "what_changes": "the passivant", "about": "These values are gathered from the members' own records, and the series may have further members that aren't given here. A pair of members is compared in the methods that have both. The methods disagree on it if two put it in opposite orders, each by more than any stated margin, and it's otherwise too close to tell if one is within that margin. Signs are counted likewise. A percentage is null where the mean size is within the margin. Agreement between methods doesn't show that they're right.", "quantities": [{"quantity": "the binding energy against the free atoms or radicals, in eV, with the Fermi level at mid-gap in In₀.₅Ga₀.₅As", "methods_and_checks": ["Plane-wave PAW DFT, with waves that fade out about a cutoff of 510 eV and end at 561, the one k-point (¼, ¼, ¼) and 0.01 eV of Gaussian smearing. The meta-GGA r²SCAN and the screened hybrid HSE06 each relaxed all the atoms, at a fixed lattice. The learned potential PET-MAD proposed the forms. Each defect is in its lowest held charge, and a group such as OH is whole unless a note says otherwise. A layer's band edges are calculated apart, in the same functional on a k-mesh, and lined up by the potential at its inner atoms. They are the bulk material's, and lack a thin layer's confinement, though a monolayer's are those of the lone sheet. A crystal's have r²SCAN's shift from spin–orbit coupling, which nothing else has, and a glass's lie in the tails of its bands. Against 10 measured activation energies of H₂'s reaction with dangling bonds and of the H's loss, with zero-point terms, HSE06 was 0.35 eV off on average (16% of their size). That missed our marks, but beat predicting no change between like cases. The others' mean misses were: HISS 0.36 eV (17%), r²SCAN 0.39 eV (18%). At the Si and Ge of a channel, its barriers counted from H₂ in the gas were on average 0.33 eV too low (21%), and its energies to free an H atom 0.48 eV too high (18%). Some of the measured barriers count from H₂ dissolved in the oxide, which could move that first error by 0.1 eV (6%) either way. Those are all in Si, SiGe, SiC or SiO₂, and no other material's, passivant's or step's energy was checked. r²SCAN's anharmonic X–H stretches were on average 2.6% from 12 measured ones, some of them on free surfaces. That failed our check, as it did no better between like cases than predicting no change. Against 10 measured levels of dangling bonds at Si and SiC under SiO₂, HSE06 was 0.58 eV off on average (28% of the gap). That failed our check, as it did no better between like cases than predicting no change. On Si its +1/0 levels were on average 0.31 eV too low (28%), and its 0/−1 levels 0.13 eV too high (12%). On SiC those of a C adatom over a second-layer C, which may not be the measured centre, were 2.01 eV too high (62%). Against 46 measured levels of main-group defects in bulk crystals, placed in the middle of such stacks' channels, HSE06 gave a value for 43, and was 0.13 eV off on average (7% of the gap). That missed our marks, but beat predicting no change between like cases. Against 24 measured levels of transition metals placed likewise, HSE06 was 0.18 eV off on average (13% of the gap). That passed our check. Against 9 measured levels in insulators, which are less surely assigned, HSE06 gave a value for 7, and was 0.54 eV off on average (8% of the insulator's calculated gap), mostly too low. That missed our marks, but beat predicting no change between like cases. Against 36 measured valence offsets at insulators, HSE06 was 0.73 eV off on average (36% of their size), mostly too low. That missed our marks, but beat predicting no change between like cases. HSE06's isotropic hyperfine couplings were a median of 22% from 9 measured ones. That missed our marks, but beat predicting no change between like cases. For Al₂O₃ on cation-terminated In₀.₅Ga₀.₅As(001), the HSE06 barrier for holes from In₀.₅Ga₀.₅As into amorphous Al₂O₃, as a mean over its interfaces, is 0.50 eV (19%) under one laboratory's measurement. For Al₂O₃ on cation-terminated In₀.₅Ga₀.₅As(001), the HSE06 barrier for electrons from the valence edge of In₀.₅Ga₀.₅As into amorphous Al₂O₃, as a mean over its interfaces, is 0.08 eV (2%) under the median of 2 laboratories' measurements. On Al₂O₃ on cation-terminated In₀.₅Ga₀.₅As(001): The disorder of so small a cell leaves a built-in field of about 0.5 V/nm in the film, in HSE06, which shifts its levels with depth."], "members": [{"member": "Cl", "note": "At mid-gap HSE06 has the charge +1 when bare, and 0 with the passivant. The stack was built round an H atom at this site, so a larger passivant may have less room than one that was there as the insulator grew. In HSE06 the passivant isn't only a cap, as it also bonds to other atoms: in charge 0, In5. Such a charge's energies aren't those of one bond.", "HSE06": 2.94, "HISS": 3.03, "r²SCAN": 3.28}, {"member": "F", "note": "At mid-gap HSE06 has the charge +1 when bare, and 0 with the passivant. The stack was built round an H atom at this site, so a larger passivant may have less room than one that was there as the insulator grew. In HSE06 the passivant isn't only a cap, as it also bonds to other atoms: in charge 0, Al258. Such a charge's energies aren't those of one bond.", "HSE06": 4.46, "HISS": 4.61, "r²SCAN": 4.81}, {"member": "H", "note": "At mid-gap HSE06 has the charge +1 when bare, and 0 with the passivant.", "HSE06": 2.08, "HISS": 2.17, "r²SCAN": 2.25}, {"member": "NH₂", "note": "At mid-gap HSE06 has the charge +1 when bare, and 0 with the passivant. The stack was built round an H atom at this site, so a larger passivant may have less room than one that was there as the insulator grew. In HSE06 the passivant isn't only a cap, as it also bonds to other atoms: in charge 0, Al258. Such a charge's energies aren't those of one bond.", "HSE06": 2.43, "HISS": 2.54, "r²SCAN": 2.65}, {"member": "OH", "note": "At mid-gap HSE06 has the charge +1 when bare, and 0 with the passivant. The stack was built round an H atom at this site, so a larger passivant may have less room than one that was there as the insulator grew. In HSE06 the passivant isn't only a cap, as it also bonds to other atoms: in charge 0, Al258. Such a charge's energies aren't those of one bond.", "HSE06": 3.41, "HISS": 3.54, "r²SCAN": 3.7}, {"member": "SH", "note": "At mid-gap HSE06 has the charge +1 when bare, and 0 with the passivant. The stack was built round an H atom at this site, so a larger passivant may have less room than one that was there as the insulator grew. In HSE06 the passivant isn't only a cap, as it also bonds to other atoms: in charge 0, −1 and −2, In5. Such a charge's energies aren't those of one bond.", "HSE06": 1.97, "HISS": 2.08, "r²SCAN": 2.29}], "agreement": {"margin": 0.05, "all methods": {"on_each_member's_sign": {"agree": 6, "disagree": 0}, "on_each_pair's_order": {"agree": 14, "disagree": 0, "too_close_to_tell": 1}}, "HISS against HSE06": {"on_each_member's_sign": {"agree": 6, "disagree": 0}, "on_each_pair's_order": {"agree": 15, "disagree": 0}, "mean_difference": 0.113, "mean_absolute_difference_as_percent_of_the_mean_size": 3.9, "mean_absolute_difference_in_changes_between_members_as_percent_of_their_mean_size": 2.5}, "r²SCAN against HSE06": {"on_each_member's_sign": {"agree": 6, "disagree": 0}, "on_each_pair's_order": {"agree": 14, "disagree": 0, "too_close_to_tell": 1}, "mean_difference": 0.282, "mean_absolute_difference_as_percent_of_the_mean_size": 9.8, "mean_absolute_difference_in_changes_between_members_as_percent_of_their_mean_size": 7.6}}}, {"quantity": "the energy that passivation takes up, in eV, with atoms exchanged with their elements and the Fermi level at mid-gap in In₀.₅Ga₀.₅As", "methods_and_checks": ["Plane-wave PAW DFT, with waves that fade out about a cutoff of 510 eV and end at 561, the one k-point (¼, ¼, ¼) and 0.01 eV of Gaussian smearing. The meta-GGA r²SCAN and the screened hybrid HSE06 each relaxed all the atoms, at a fixed lattice. The learned potential PET-MAD proposed the forms. Each defect is in its lowest held charge, and a group such as OH is whole unless a note says otherwise. A layer's band edges are calculated apart, in the same functional on a k-mesh, and lined up by the potential at its inner atoms. They are the bulk material's, and lack a thin layer's confinement, though a monolayer's are those of the lone sheet. A crystal's have r²SCAN's shift from spin–orbit coupling, which nothing else has, and a glass's lie in the tails of its bands. Against 10 measured activation energies of H₂'s reaction with dangling bonds and of the H's loss, with zero-point terms, HSE06 was 0.35 eV off on average (16% of their size). That missed our marks, but beat predicting no change between like cases. The others' mean misses were: HISS 0.36 eV (17%), r²SCAN 0.39 eV (18%). At the Si and Ge of a channel, its barriers counted from H₂ in the gas were on average 0.33 eV too low (21%), and its energies to free an H atom 0.48 eV too high (18%). Some of the measured barriers count from H₂ dissolved in the oxide, which could move that first error by 0.1 eV (6%) either way. Those are all in Si, SiGe, SiC or SiO₂, and no other material's, passivant's or step's energy was checked. r²SCAN's anharmonic X–H stretches were on average 2.6% from 12 measured ones, some of them on free surfaces. That failed our check, as it did no better between like cases than predicting no change. Against 10 measured levels of dangling bonds at Si and SiC under SiO₂, HSE06 was 0.58 eV off on average (28% of the gap). That failed our check, as it did no better between like cases than predicting no change. On Si its +1/0 levels were on average 0.31 eV too low (28%), and its 0/−1 levels 0.13 eV too high (12%). On SiC those of a C adatom over a second-layer C, which may not be the measured centre, were 2.01 eV too high (62%). Against 46 measured levels of main-group defects in bulk crystals, placed in the middle of such stacks' channels, HSE06 gave a value for 43, and was 0.13 eV off on average (7% of the gap). That missed our marks, but beat predicting no change between like cases. Against 24 measured levels of transition metals placed likewise, HSE06 was 0.18 eV off on average (13% of the gap). That passed our check. Against 9 measured levels in insulators, which are less surely assigned, HSE06 gave a value for 7, and was 0.54 eV off on average (8% of the insulator's calculated gap), mostly too low. That missed our marks, but beat predicting no change between like cases. Against 36 measured valence offsets at insulators, HSE06 was 0.73 eV off on average (36% of their size), mostly too low. That missed our marks, but beat predicting no change between like cases. HSE06's isotropic hyperfine couplings were a median of 22% from 9 measured ones. That missed our marks, but beat predicting no change between like cases. For Al₂O₃ on cation-terminated In₀.₅Ga₀.₅As(001), the HSE06 barrier for holes from In₀.₅Ga₀.₅As into amorphous Al₂O₃, as a mean over its interfaces, is 0.50 eV (19%) under one laboratory's measurement. For Al₂O₃ on cation-terminated In₀.₅Ga₀.₅As(001), the HSE06 barrier for electrons from the valence edge of In₀.₅Ga₀.₅As into amorphous Al₂O₃, as a mean over its interfaces, is 0.08 eV (2%) under the median of 2 laboratories' measurements. On Al₂O₃ on cation-terminated In₀.₅Ga₀.₅As(001): The disorder of so small a cell leaves a built-in field of about 0.5 V/nm in the film, in HSE06, which shifts its levels with depth."], "members": [{"member": "Cl", "note": "At mid-gap HSE06 has the charge +1 when bare, and 0 with the passivant. The stack was built round an H atom at this site, so a larger passivant may have less room than one that was there as the insulator grew. In HSE06 the passivant isn't only a cap, as it also bonds to other atoms: in charge 0, In5. Such a charge's energies aren't those of one bond.", "HSE06": -1.64, "HISS": -1.82, "r²SCAN": -1.99}, {"member": "F", "note": "At mid-gap HSE06 has the charge +1 when bare, and 0 with the passivant. The stack was built round an H atom at this site, so a larger passivant may have less room than one that was there as the insulator grew. In HSE06 the passivant isn't only a cap, as it also bonds to other atoms: in charge 0, Al258. Such a charge's energies aren't those of one bond.", "HSE06": -3.69, "HISS": -3.96, "r²SCAN": -3.96}, {"member": "Ge in place of the Ga", "note": "At mid-gap HSE06 has the charge +1 when bare, and 0 with the passivant. With the passivant: In HSE06's charge +2, +1 and −2 every held start rebonded, so that the defect left the site at which it was made, or spread into the glass. A level to a charge that stayed includes that rearrangement, which needn't be undone when the carrier returns.", "HSE06": 0.97, "HISS": 1.12, "r²SCAN": 0.91}, {"member": "H", "note": "At mid-gap HSE06 has the charge +1 when bare, and 0 with the passivant.", "HSE06": 0.19, "HISS": 0.09, "r²SCAN": 0.08}, {"member": "Mg in place of the Ga", "note": "At mid-gap HSE06 has the charge +1 when bare, and 0 with the passivant. With the passivant: In HSE06's charge 0 every held start rebonded, so that the defect left the site at which it was made, or spread into the glass.", "HSE06": -1.33, "HISS": -1.5, "r²SCAN": -1.48}, {"member": "NH₂", "note": "At mid-gap HSE06 has the charge +1 when bare, and 0 with the passivant. The stack was built round an H atom at this site, so a larger passivant may have less room than one that was there as the insulator grew. In HSE06 the passivant isn't only a cap, as it also bonds to other atoms: in charge 0, Al258. Such a charge's energies aren't those of one bond.", "HSE06": -0.95, "HISS": -1.19, "r²SCAN": -1.17}, {"member": "OH", "note": "At mid-gap HSE06 has the charge +1 when bare, and 0 with the passivant. The stack was built round an H atom at this site, so a larger passivant may have less room than one that was there as the insulator grew. In HSE06 the passivant isn't only a cap, as it also bonds to other atoms: in charge 0, Al258. Such a charge's energies aren't those of one bond.", "HSE06": -3.02, "HISS": -3.31, "r²SCAN": -3.25}, {"member": "SH", "note": "At mid-gap HSE06 has the charge +1 when bare, and 0 with the passivant. The stack was built round an H atom at this site, so a larger passivant may have less room than one that was there as the insulator grew. In HSE06 the passivant isn't only a cap, as it also bonds to other atoms: in charge 0, −1 and −2, In5. Such a charge's energies aren't those of one bond.", "HSE06": -0.63, "HISS": -0.84, "r²SCAN": -0.85}, {"member": "Si in place of the Ga", "note": "At mid-gap HSE06 has the charge +1 when bare, and +2 with the passivant. ", "HISS": 0.08, "r²SCAN": 0.1}]}, {"quantity": "the level 0/−2 with the passivant, in eV over the valence edge of In₀.₅Ga₀.₅As", "methods_and_checks": ["Plane-wave PAW DFT, with waves that fade out about a cutoff of 510 eV and end at 561, the one k-point (¼, ¼, ¼) and 0.01 eV of Gaussian smearing. The meta-GGA r²SCAN and the screened hybrid HSE06 each relaxed all the atoms, at a fixed lattice. The learned potential PET-MAD proposed the forms. Each defect is in its lowest held charge, and a group such as OH is whole unless a note says otherwise. A layer's band edges are calculated apart, in the same functional on a k-mesh, and lined up by the potential at its inner atoms. They are the bulk material's, and lack a thin layer's confinement, though a monolayer's are those of the lone sheet. A crystal's have r²SCAN's shift from spin–orbit coupling, which nothing else has, and a glass's lie in the tails of its bands. Against 10 measured activation energies of H₂'s reaction with dangling bonds and of the H's loss, with zero-point terms, HSE06 was 0.35 eV off on average (16% of their size). That missed our marks, but beat predicting no change between like cases. The others' mean misses were: HISS 0.36 eV (17%), r²SCAN 0.39 eV (18%). At the Si and Ge of a channel, its barriers counted from H₂ in the gas were on average 0.33 eV too low (21%), and its energies to free an H atom 0.48 eV too high (18%). Some of the measured barriers count from H₂ dissolved in the oxide, which could move that first error by 0.1 eV (6%) either way. Those are all in Si, SiGe, SiC or SiO₂, and no other material's, passivant's or step's energy was checked. r²SCAN's anharmonic X–H stretches were on average 2.6% from 12 measured ones, some of them on free surfaces. That failed our check, as it did no better between like cases than predicting no change. Against 10 measured levels of dangling bonds at Si and SiC under SiO₂, HSE06 was 0.58 eV off on average (28% of the gap). That failed our check, as it did no better between like cases than predicting no change. On Si its +1/0 levels were on average 0.31 eV too low (28%), and its 0/−1 levels 0.13 eV too high (12%). On SiC those of a C adatom over a second-layer C, which may not be the measured centre, were 2.01 eV too high (62%). Against 46 measured levels of main-group defects in bulk crystals, placed in the middle of such stacks' channels, HSE06 gave a value for 43, and was 0.13 eV off on average (7% of the gap). That missed our marks, but beat predicting no change between like cases. Against 24 measured levels of transition metals placed likewise, HSE06 was 0.18 eV off on average (13% of the gap). That passed our check. Against 9 measured levels in insulators, which are less surely assigned, HSE06 gave a value for 7, and was 0.54 eV off on average (8% of the insulator's calculated gap), mostly too low. That missed our marks, but beat predicting no change between like cases. Against 36 measured valence offsets at insulators, HSE06 was 0.73 eV off on average (36% of their size), mostly too low. That missed our marks, but beat predicting no change between like cases. HSE06's isotropic hyperfine couplings were a median of 22% from 9 measured ones. That missed our marks, but beat predicting no change between like cases. For Al₂O₃ on cation-terminated In₀.₅Ga₀.₅As(001), the HSE06 barrier for holes from In₀.₅Ga₀.₅As into amorphous Al₂O₃, as a mean over its interfaces, is 0.50 eV (19%) under one laboratory's measurement. For Al₂O₃ on cation-terminated In₀.₅Ga₀.₅As(001), the HSE06 barrier for electrons from the valence edge of In₀.₅Ga₀.₅As into amorphous Al₂O₃, as a mean over its interfaces, is 0.08 eV (2%) under the median of 2 laboratories' measurements. On Al₂O₃ on cation-terminated In₀.₅Ga₀.₅As(001): The disorder of so small a cell leaves a built-in field of about 0.5 V/nm in the film, in HSE06, which shifts its levels with depth."], "members": [{"member": "Cl", "note": "The stack was built round an H atom at this site, so a larger passivant may have less room than one that was there as the insulator grew. In HSE06 the passivant isn't only a cap, as it also bonds to other atoms: in charge 0, In5. Such a charge's energies aren't those of one bond.", "HISS": 1.53, "TASK": 1.22, "r²SCAN": 1.01}, {"member": "Ge in place of the Ga", "note": "With the passivant: In HSE06's charge +2, +1 and −2 every held start rebonded, so that the defect left the site at which it was made, or spread into the glass. A level to a charge that stayed includes that rearrangement, which needn't be undone when the carrier returns.", "r²SCAN": 1.15}]}, {"quantity": "the level +2/+1 with the passivant, in eV over the valence edge of In₀.₅Ga₀.₅As", "methods_and_checks": ["Plane-wave PAW DFT, with waves that fade out about a cutoff of 510 eV and end at 561, the one k-point (¼, ¼, ¼) and 0.01 eV of Gaussian smearing. The meta-GGA r²SCAN and the screened hybrid HSE06 each relaxed all the atoms, at a fixed lattice. The learned potential PET-MAD proposed the forms. Each defect is in its lowest held charge, and a group such as OH is whole unless a note says otherwise. A layer's band edges are calculated apart, in the same functional on a k-mesh, and lined up by the potential at its inner atoms. They are the bulk material's, and lack a thin layer's confinement, though a monolayer's are those of the lone sheet. A crystal's have r²SCAN's shift from spin–orbit coupling, which nothing else has, and a glass's lie in the tails of its bands. Against 10 measured activation energies of H₂'s reaction with dangling bonds and of the H's loss, with zero-point terms, HSE06 was 0.35 eV off on average (16% of their size). That missed our marks, but beat predicting no change between like cases. The others' mean misses were: HISS 0.36 eV (17%), r²SCAN 0.39 eV (18%). At the Si and Ge of a channel, its barriers counted from H₂ in the gas were on average 0.33 eV too low (21%), and its energies to free an H atom 0.48 eV too high (18%). Some of the measured barriers count from H₂ dissolved in the oxide, which could move that first error by 0.1 eV (6%) either way. Those are all in Si, SiGe, SiC or SiO₂, and no other material's, passivant's or step's energy was checked. r²SCAN's anharmonic X–H stretches were on average 2.6% from 12 measured ones, some of them on free surfaces. That failed our check, as it did no better between like cases than predicting no change. Against 10 measured levels of dangling bonds at Si and SiC under SiO₂, HSE06 was 0.58 eV off on average (28% of the gap). That failed our check, as it did no better between like cases than predicting no change. On Si its +1/0 levels were on average 0.31 eV too low (28%), and its 0/−1 levels 0.13 eV too high (12%). On SiC those of a C adatom over a second-layer C, which may not be the measured centre, were 2.01 eV too high (62%). Against 46 measured levels of main-group defects in bulk crystals, placed in the middle of such stacks' channels, HSE06 gave a value for 43, and was 0.13 eV off on average (7% of the gap). That missed our marks, but beat predicting no change between like cases. Against 24 measured levels of transition metals placed likewise, HSE06 was 0.18 eV off on average (13% of the gap). That passed our check. Against 9 measured levels in insulators, which are less surely assigned, HSE06 gave a value for 7, and was 0.54 eV off on average (8% of the insulator's calculated gap), mostly too low. That missed our marks, but beat predicting no change between like cases. Against 36 measured valence offsets at insulators, HSE06 was 0.73 eV off on average (36% of their size), mostly too low. That missed our marks, but beat predicting no change between like cases. HSE06's isotropic hyperfine couplings were a median of 22% from 9 measured ones. That missed our marks, but beat predicting no change between like cases. For Al₂O₃ on cation-terminated In₀.₅Ga₀.₅As(001), the HSE06 barrier for holes from In₀.₅Ga₀.₅As into amorphous Al₂O₃, as a mean over its interfaces, is 0.50 eV (19%) under one laboratory's measurement. For Al₂O₃ on cation-terminated In₀.₅Ga₀.₅As(001), the HSE06 barrier for electrons from the valence edge of In₀.₅Ga₀.₅As into amorphous Al₂O₃, as a mean over its interfaces, is 0.08 eV (2%) under the median of 2 laboratories' measurements. On Al₂O₃ on cation-terminated In₀.₅Ga₀.₅As(001): The disorder of so small a cell leaves a built-in field of about 0.5 V/nm in the film, in HSE06, which shifts its levels with depth."], "members": [{"member": "Ge in place of the Ga", "note": "With the passivant: In HSE06's charge +2, +1 and −2 every held start rebonded, so that the defect left the site at which it was made, or spread into the glass. A level to a charge that stayed includes that rearrangement, which needn't be undone when the carrier returns.", "HSE06": 0.11, "HISS": 0.21, "TASK": -0.19, "r²SCAN": -0.19}, {"member": "Si in place of the Ga", "HSE06": 0.26, "HISS": 0.32, "r²SCAN": 0.05}]}, {"quantity": "the level +1/0 with the passivant, in eV over the valence edge of In₀.₅Ga₀.₅As", "methods_and_checks": ["Plane-wave PAW DFT, with waves that fade out about a cutoff of 510 eV and end at 561, the one k-point (¼, ¼, ¼) and 0.01 eV of Gaussian smearing. The meta-GGA r²SCAN and the screened hybrid HSE06 each relaxed all the atoms, at a fixed lattice. The learned potential PET-MAD proposed the forms. Each defect is in its lowest held charge, and a group such as OH is whole unless a note says otherwise. A layer's band edges are calculated apart, in the same functional on a k-mesh, and lined up by the potential at its inner atoms. They are the bulk material's, and lack a thin layer's confinement, though a monolayer's are those of the lone sheet. A crystal's have r²SCAN's shift from spin–orbit coupling, which nothing else has, and a glass's lie in the tails of its bands. Against 10 measured activation energies of H₂'s reaction with dangling bonds and of the H's loss, with zero-point terms, HSE06 was 0.35 eV off on average (16% of their size). That missed our marks, but beat predicting no change between like cases. The others' mean misses were: HISS 0.36 eV (17%), r²SCAN 0.39 eV (18%). At the Si and Ge of a channel, its barriers counted from H₂ in the gas were on average 0.33 eV too low (21%), and its energies to free an H atom 0.48 eV too high (18%). Some of the measured barriers count from H₂ dissolved in the oxide, which could move that first error by 0.1 eV (6%) either way. Those are all in Si, SiGe, SiC or SiO₂, and no other material's, passivant's or step's energy was checked. r²SCAN's anharmonic X–H stretches were on average 2.6% from 12 measured ones, some of them on free surfaces. That failed our check, as it did no better between like cases than predicting no change. Against 10 measured levels of dangling bonds at Si and SiC under SiO₂, HSE06 was 0.58 eV off on average (28% of the gap). That failed our check, as it did no better between like cases than predicting no change. On Si its +1/0 levels were on average 0.31 eV too low (28%), and its 0/−1 levels 0.13 eV too high (12%). On SiC those of a C adatom over a second-layer C, which may not be the measured centre, were 2.01 eV too high (62%). Against 46 measured levels of main-group defects in bulk crystals, placed in the middle of such stacks' channels, HSE06 gave a value for 43, and was 0.13 eV off on average (7% of the gap). That missed our marks, but beat predicting no change between like cases. Against 24 measured levels of transition metals placed likewise, HSE06 was 0.18 eV off on average (13% of the gap). That passed our check. Against 9 measured levels in insulators, which are less surely assigned, HSE06 gave a value for 7, and was 0.54 eV off on average (8% of the insulator's calculated gap), mostly too low. That missed our marks, but beat predicting no change between like cases. Against 36 measured valence offsets at insulators, HSE06 was 0.73 eV off on average (36% of their size), mostly too low. That missed our marks, but beat predicting no change between like cases. HSE06's isotropic hyperfine couplings were a median of 22% from 9 measured ones. That missed our marks, but beat predicting no change between like cases. For Al₂O₃ on cation-terminated In₀.₅Ga₀.₅As(001), the HSE06 barrier for holes from In₀.₅Ga₀.₅As into amorphous Al₂O₃, as a mean over its interfaces, is 0.50 eV (19%) under one laboratory's measurement. For Al₂O₃ on cation-terminated In₀.₅Ga₀.₅As(001), the HSE06 barrier for electrons from the valence edge of In₀.₅Ga₀.₅As into amorphous Al₂O₃, as a mean over its interfaces, is 0.08 eV (2%) under the median of 2 laboratories' measurements. On Al₂O₃ on cation-terminated In₀.₅Ga₀.₅As(001): The disorder of so small a cell leaves a built-in field of about 0.5 V/nm in the film, in HSE06, which shifts its levels with depth."], "members": [{"member": "Ge in place of the Ga", "note": "With the passivant: In HSE06's charge +2, +1 and −2 every held start rebonded, so that the defect left the site at which it was made, or spread into the glass. A level to a charge that stayed includes that rearrangement, which needn't be undone when the carrier returns.", "HSE06": 0.12, "HISS": 0.27, "TASK": -0.08, "r²SCAN": -0.1}, {"member": "Si in place of the Ga", "HSE06": 0.67, "HISS": 0.9, "TASK": 0.66, "r²SCAN": 0.48}], "agreement": {"margin": 0.05, "HISS against HSE06": {"on_each_member's_sign": {"agree": 2, "disagree": 0}, "on_each_pair's_order": {"agree": 1, "disagree": 0}, "mean_difference": 0.19, "mean_absolute_difference_as_percent_of_the_mean_size": 48.1, "mean_absolute_difference_in_changes_between_members_as_percent_of_their_mean_size": 14.5}, "TASK against HSE06": {"on_each_member's_sign": {"agree": 1, "disagree": 1}, "on_each_pair's_order": {"agree": 1, "disagree": 0}, "mean_difference": -0.105, "mean_absolute_difference_as_percent_of_the_mean_size": 26.6, "mean_absolute_difference_in_changes_between_members_as_percent_of_their_mean_size": 34.5}, "r²SCAN against HSE06": {"on_each_member's_sign": {"agree": 1, "disagree": 1}, "on_each_pair's_order": {"agree": 1, "disagree": 0}, "mean_difference": -0.205, "mean_absolute_difference_as_percent_of_the_mean_size": 51.9, "mean_absolute_difference_in_changes_between_members_as_percent_of_their_mean_size": 5.5}}}, {"quantity": "the level 0/−1 with the passivant, in eV over the valence edge of In₀.₅Ga₀.₅As", "methods_and_checks": ["Plane-wave PAW DFT, with waves that fade out about a cutoff of 510 eV and end at 561, the one k-point (¼, ¼, ¼) and 0.01 eV of Gaussian smearing. The meta-GGA r²SCAN and the screened hybrid HSE06 each relaxed all the atoms, at a fixed lattice. The learned potential PET-MAD proposed the forms. Each defect is in its lowest held charge, and a group such as OH is whole unless a note says otherwise. A layer's band edges are calculated apart, in the same functional on a k-mesh, and lined up by the potential at its inner atoms. They are the bulk material's, and lack a thin layer's confinement, though a monolayer's are those of the lone sheet. A crystal's have r²SCAN's shift from spin–orbit coupling, which nothing else has, and a glass's lie in the tails of its bands. Against 10 measured activation energies of H₂'s reaction with dangling bonds and of the H's loss, with zero-point terms, HSE06 was 0.35 eV off on average (16% of their size). That missed our marks, but beat predicting no change between like cases. The others' mean misses were: HISS 0.36 eV (17%), r²SCAN 0.39 eV (18%). At the Si and Ge of a channel, its barriers counted from H₂ in the gas were on average 0.33 eV too low (21%), and its energies to free an H atom 0.48 eV too high (18%). Some of the measured barriers count from H₂ dissolved in the oxide, which could move that first error by 0.1 eV (6%) either way. Those are all in Si, SiGe, SiC or SiO₂, and no other material's, passivant's or step's energy was checked. r²SCAN's anharmonic X–H stretches were on average 2.6% from 12 measured ones, some of them on free surfaces. That failed our check, as it did no better between like cases than predicting no change. Against 10 measured levels of dangling bonds at Si and SiC under SiO₂, HSE06 was 0.58 eV off on average (28% of the gap). That failed our check, as it did no better between like cases than predicting no change. On Si its +1/0 levels were on average 0.31 eV too low (28%), and its 0/−1 levels 0.13 eV too high (12%). On SiC those of a C adatom over a second-layer C, which may not be the measured centre, were 2.01 eV too high (62%). Against 46 measured levels of main-group defects in bulk crystals, placed in the middle of such stacks' channels, HSE06 gave a value for 43, and was 0.13 eV off on average (7% of the gap). That missed our marks, but beat predicting no change between like cases. Against 24 measured levels of transition metals placed likewise, HSE06 was 0.18 eV off on average (13% of the gap). That passed our check. Against 9 measured levels in insulators, which are less surely assigned, HSE06 gave a value for 7, and was 0.54 eV off on average (8% of the insulator's calculated gap), mostly too low. That missed our marks, but beat predicting no change between like cases. Against 36 measured valence offsets at insulators, HSE06 was 0.73 eV off on average (36% of their size), mostly too low. That missed our marks, but beat predicting no change between like cases. HSE06's isotropic hyperfine couplings were a median of 22% from 9 measured ones. That missed our marks, but beat predicting no change between like cases. For Al₂O₃ on cation-terminated In₀.₅Ga₀.₅As(001), the HSE06 barrier for holes from In₀.₅Ga₀.₅As into amorphous Al₂O₃, as a mean over its interfaces, is 0.50 eV (19%) under one laboratory's measurement. For Al₂O₃ on cation-terminated In₀.₅Ga₀.₅As(001), the HSE06 barrier for electrons from the valence edge of In₀.₅Ga₀.₅As into amorphous Al₂O₃, as a mean over its interfaces, is 0.08 eV (2%) under the median of 2 laboratories' measurements. On Al₂O₃ on cation-terminated In₀.₅Ga₀.₅As(001): The disorder of so small a cell leaves a built-in field of about 0.5 V/nm in the film, in HSE06, which shifts its levels with depth."], "members": [{"member": "Ge in place of the Ga", "note": "In HSE06 these two charges are never the lowest together. With the passivant: In HSE06's charge +2, +1 and −2 every held start rebonded, so that the defect left the site at which it was made, or spread into the glass. A level to a charge that stayed includes that rearrangement, which needn't be undone when the carrier returns.", "HSE06": 1.95, "HISS": 2.11, "TASK": 1.73, "r²SCAN": 1.6}, {"member": "SH", "note": "The stack was built round an H atom at this site, so a larger passivant may have less room than one that was there as the insulator grew. In HSE06 the passivant isn't only a cap, as it also bonds to other atoms: in charge 0, −1 and −2, In5. Such a charge's energies aren't those of one bond.", "HSE06": 1.15, "HISS": 1.4, "TASK": 1.04, "r²SCAN": 0.88}, {"member": "Si in place of the Ga", "HSE06": 1.44, "HISS": 1.71, "TASK": 1.39, "r²SCAN": 1.13}], "agreement": {"margin": 0.05, "HISS against HSE06": {"on_each_member's_sign": {"agree": 3, "disagree": 0}, "on_each_pair's_order": {"agree": 3, "disagree": 0}, "mean_difference": 0.227, "mean_absolute_difference_as_percent_of_the_mean_size": 15.0, "mean_absolute_difference_in_changes_between_members_as_percent_of_their_mean_size": 13.8}, "TASK against HSE06": {"on_each_member's_sign": {"agree": 3, "disagree": 0}, "on_each_pair's_order": {"agree": 3, "disagree": 0}, "mean_difference": -0.127, "mean_absolute_difference_as_percent_of_the_mean_size": 8.4, "mean_absolute_difference_in_changes_between_members_as_percent_of_their_mean_size": 21.2}, "r²SCAN against HSE06": {"on_each_member's_sign": {"agree": 3, "disagree": 0}, "on_each_pair's_order": {"agree": 3, "disagree": 0}, "mean_difference": -0.31, "mean_absolute_difference_as_percent_of_the_mean_size": 20.5, "mean_absolute_difference_in_changes_between_members_as_percent_of_their_mean_size": 10.0}}}, {"quantity": "the level −1/−2 with the passivant, in eV over the valence edge of In₀.₅Ga₀.₅As", "methods_and_checks": ["Plane-wave PAW DFT, with waves that fade out about a cutoff of 510 eV and end at 561, the one k-point (¼, ¼, ¼) and 0.01 eV of Gaussian smearing. The meta-GGA r²SCAN and the screened hybrid HSE06 each relaxed all the atoms, at a fixed lattice. The learned potential PET-MAD proposed the forms. Each defect is in its lowest held charge, and a group such as OH is whole unless a note says otherwise. A layer's band edges are calculated apart, in the same functional on a k-mesh, and lined up by the potential at its inner atoms. They are the bulk material's, and lack a thin layer's confinement, though a monolayer's are those of the lone sheet. A crystal's have r²SCAN's shift from spin–orbit coupling, which nothing else has, and a glass's lie in the tails of its bands. Against 10 measured activation energies of H₂'s reaction with dangling bonds and of the H's loss, with zero-point terms, HSE06 was 0.35 eV off on average (16% of their size). That missed our marks, but beat predicting no change between like cases. The others' mean misses were: HISS 0.36 eV (17%), r²SCAN 0.39 eV (18%). At the Si and Ge of a channel, its barriers counted from H₂ in the gas were on average 0.33 eV too low (21%), and its energies to free an H atom 0.48 eV too high (18%). Some of the measured barriers count from H₂ dissolved in the oxide, which could move that first error by 0.1 eV (6%) either way. Those are all in Si, SiGe, SiC or SiO₂, and no other material's, passivant's or step's energy was checked. r²SCAN's anharmonic X–H stretches were on average 2.6% from 12 measured ones, some of them on free surfaces. That failed our check, as it did no better between like cases than predicting no change. Against 10 measured levels of dangling bonds at Si and SiC under SiO₂, HSE06 was 0.58 eV off on average (28% of the gap). That failed our check, as it did no better between like cases than predicting no change. On Si its +1/0 levels were on average 0.31 eV too low (28%), and its 0/−1 levels 0.13 eV too high (12%). On SiC those of a C adatom over a second-layer C, which may not be the measured centre, were 2.01 eV too high (62%). Against 46 measured levels of main-group defects in bulk crystals, placed in the middle of such stacks' channels, HSE06 gave a value for 43, and was 0.13 eV off on average (7% of the gap). That missed our marks, but beat predicting no change between like cases. Against 24 measured levels of transition metals placed likewise, HSE06 was 0.18 eV off on average (13% of the gap). That passed our check. Against 9 measured levels in insulators, which are less surely assigned, HSE06 gave a value for 7, and was 0.54 eV off on average (8% of the insulator's calculated gap), mostly too low. That missed our marks, but beat predicting no change between like cases. Against 36 measured valence offsets at insulators, HSE06 was 0.73 eV off on average (36% of their size), mostly too low. That missed our marks, but beat predicting no change between like cases. HSE06's isotropic hyperfine couplings were a median of 22% from 9 measured ones. That missed our marks, but beat predicting no change between like cases. For Al₂O₃ on cation-terminated In₀.₅Ga₀.₅As(001), the HSE06 barrier for holes from In₀.₅Ga₀.₅As into amorphous Al₂O₃, as a mean over its interfaces, is 0.50 eV (19%) under one laboratory's measurement. For Al₂O₃ on cation-terminated In₀.₅Ga₀.₅As(001), the HSE06 barrier for electrons from the valence edge of In₀.₅Ga₀.₅As into amorphous Al₂O₃, as a mean over its interfaces, is 0.08 eV (2%) under the median of 2 laboratories' measurements. On Al₂O₃ on cation-terminated In₀.₅Ga₀.₅As(001): The disorder of so small a cell leaves a built-in field of about 0.5 V/nm in the film, in HSE06, which shifts its levels with depth."], "members": [{"member": "Ge in place of the Ga", "note": "In HSE06 these two charges are never the lowest together. With the passivant: In HSE06's charge +2, +1 and −2 every held start rebonded, so that the defect left the site at which it was made, or spread into the glass. A level to a charge that stayed includes that rearrangement, which needn't be undone when the carrier returns."}, {"member": "SH", "note": "The stack was built round an H atom at this site, so a larger passivant may have less room than one that was there as the insulator grew. In HSE06 the passivant isn't only a cap, as it also bonds to other atoms: in charge 0, −1 and −2, In5. Such a charge's energies aren't those of one bond.", "HSE06": 1.35, "HISS": 1.63, "TASK": 1.36, "r²SCAN": 1.1}, {"member": "Si in place of the Ga"}]}]}